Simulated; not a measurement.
{"material": "amorphous Ga₃₆In₃₃Sn₃₁ oxide", "nominal_atomic_percent": {"Ga": 13.56, "In": 12.43, "O": 62.34, "Sn": 11.68}, "how_its_cells_were_made": "The learned potential PET-MAD-S 1.6 cooled 6 melts of about 100 atoms (starting temperature 3600 to 3900 K) at 80 to 86 K/ps, with its pressure corrected to DFT's, to 45% of their starting temperature, and then to 300 K in a few ps. VASP, in r²SCAN+rVV10 without spin, then relaxed each glass's atoms and volume at 0 K. Springs kept the hot anions from pairing. So fast a quench leaves more disorder than a real glass has, and the composition may really crystallise or unmix.", "cell": "Number 6 of 6. One cell's values scatter about the glass's.", "atoms_in_the_cell": {"Ga": 13, "In": 13, "O": 61, "Sn": 11}, "structure": {"method": "A learned potential's quench, last relaxed in r²SCAN+rVV10 by our DFT code.", "cubic_cell_side_angstrom": 10.734, "positions_angstrom": {"Ga": [[5.91, 8.84, 9.13], [5.44, 9.16, 6.06], [8.12, 4.17, 8.0], [9.96, 3.57, 10.13], [6.25, 6.6, 6.84], [8.66, 9.25, 7.54], [6.29, 5.72, 10.02], [8.95, 6.79, 9.35], [3.91, 4.59, 1.16], [8.2, 6.81, 1.85], [2.44, 3.66, 7.48], [0.21, 10.46, 5.14], [0.7, 8.41, 8.65]], "In": [[3.05, 9.03, 3.37], [3.09, 0.42, 6.47], [2.56, 7.83, 6.27], [10.64, 5.78, 6.94], [6.69, 2.55, 0.34], [1.01, 6.54, 0.6], [0.23, 7.35, 3.56], [8.83, 9.65, 10.52], [3.81, 7.9, 0.17], [7.98, 4.62, 4.44], [3.1, 1.76, 3.01], [2.53, 5.1, 4.34], [3.29, 2.14, 9.92]], "O": [[0.95, 3.9, 6.39], [1.58, 6.94, 7.89], [1.42, 5.71, 2.68], [3.41, 2.81, 1.19], [10.24, 9.95, 8.92], [10.22, 1.01, 3.82], [5.11, 0.27, 2.68], [7.74, 8.48, 9.16], [6.58, 10.62, 5.44], [7.35, 2.34, 2.38], [5.56, 4.41, 0.3], [1.42, 8.28, 1.92], [8.92, 7.71, 3.65], [7.58, 0.43, 0.61], [5.27, 9.98, 7.83], [1.03, 6.4, 5.28], [9.73, 7.63, 7.74], [6.07, 8.31, 4.26], [6.03, 5.42, 5.38], [5.36, 1.63, 9.73], [7.12, 2.79, 5.02], [3.15, 4.01, 9.06], [7.76, 10.52, 3.16], [1.19, 9.02, 4.56], [7.01, 5.73, 8.28], [7.95, 0.19, 8.18], [9.85, 6.02, 1.99], [1.65, 0.78, 10.19], [2.56, 10.68, 2.16], [9.41, 9.6, 5.81], [7.66, 8.5, 1.28], [9.91, 2.66, 1.24], [5.14, 9.62, 10.64], [7.05, 5.79, 2.9], [10.64, 1.12, 6.41], [8.09, 3.41, 9.82], [4.78, 1.63, 6.7], [9.69, 5.12, 8.8], [3.55, 4.28, 6.07], [5.24, 7.17, 9.6], [2.04, 8.71, 10.12], [9.85, 3.82, 3.97], [3.04, 6.04, 0.45], [0.58, 4.49, 0.28], [10.17, 10.4, 1.22], [1.61, 9.8, 7.39], [10.33, 7.7, 10.29], [1.97, 1.1, 4.83], [7.9, 6.17, 0.06], [3.76, 9.58, 5.34], [3.45, 7.1, 4.37], [4.26, 4.98, 2.96], [8.78, 4.88, 6.35], [2.35, 1.77, 7.85], [4.7, 7.56, 6.84], [4.7, 8.13, 2.11], [4.69, 2.42, 4.17], [7.25, 8.22, 6.52], [10.45, 2.5, 8.78], [1.58, 3.25, 3.46], [6.61, 3.14, 7.55]], "Sn": [[0.38, 2.52, 5.0], [1.33, 10.02, 0.77], [5.28, 6.6, 3.58], [0.58, 0.84, 8.34], [9.03, 1.1, 2.15], [6.25, 1.12, 7.97], [0.11, 4.2, 2.24], [6.18, 9.76, 1.61], [6.36, 1.28, 3.91], [5.35, 3.41, 5.89], [7.9, 9.09, 4.63]]}}, "density": {"method": "The volume that VASP's r²SCAN+rVV10 gave after the learned potential's quench.", "known_error": "It was 4% from the measured density (root mean square) in 45 oxide glasses and dense films.", "g_per_cm3": 6.28}, "thermal_conductivity": {"method": "Calculated by the harmonic theory of Allen and Feldman, in r²SCAN+rVV10 without spin, by our plane-wave PAW DFT code. That relaxed the cell's atoms again at its volume, to 0.003 eV/Å, and found its force constants by perturbation theory, at 500 eV and Γ. They were interpolated to 4×4×4 wavevectors, with the long-ranged forces of the Born charges. A mode's diffusivity sums its couplings to the others by the heat flux, and we gave that sum's delta function a Gaussian's standard deviation of 1.1 meV, which is four spacings of the lower half of the modes. The modes have Bose–Einstein statistics, and the structure is frozen at every temperature. Anharmonicity, the long free paths of sound waves, any electrons' heat and a film's interfaces are left out.", "known_error": "It usually reads low, and it failed its check on films. For about 55 bulk oxide glasses at room temperature, it gave a median 0.8 of the measured value, and 0.65 to 1.1 for eight in ten. About a quarter of those were measured as diffusivities, which we multiplied by our own heat capacities. For 19 oxide and nitride films the median was 0.8 too, but that range was 0.5 to 1.6, and it predicted the changes between one laboratory's films no better than assuming none. In–Zn and In–Ga–Zn oxides read 0.45 to 0.75, and no oxide of Hf or Zr could be checked. Other temperatures are nearly unchecked, and the cold values can be much lower still, as Si₃N₄'s was at 100 K.", "at_300_k_w_per_m_k": 0.819, "along_x_y_and_z_at_300_k_w_per_m_k": [0.793, 0.811, 0.854], "by_temperature_w_per_m_k": {"100 K": 0.452, "150 K": 0.599, "200 K": 0.7, "250 K": 0.77, "300 K": 0.819, "400 K": 0.88, "500 K": 0.913, "600 K": 0.933}}, "dielectric_response": {"method": "Perturbation theory in r²SCAN+rVV10 by our DFT code, on a shifted 2×2×2 mesh, with the ions' part from the harmonic modes at Γ. One soft mode can dominate that part in a cell.", "known_error": "These weren't themselves checked against measurements. In 356 oxide cells both constants were a median 2% above those of a method in VASP, whose static constant erred by about 25% against measured oxides. That one was 1.6 to 1.8 times too high for five of nine films with much La or Zr, and only 0.4 to 0.6 of the four highest measured constants, those of Nb₂O₅, SrTa₂O₆, LaLuO₃ and a bismuth borate.", "electronic_dielectric_constant": 4.1, "static_dielectric_constant": 13.6, "mean_born_charges_e": {"Ga": 3.06, "In": 3.32, "O": -2.08, "Sn": 3.97}}, "run_times": ["r²SCAN+rVV10 relaxation, perturbation theory with a field and Allen–Feldman sums in our DFT code (98 atoms): 630 s on 16 vCPUs (AMD EPYC)."]}